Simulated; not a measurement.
{"formula": "Cs3TlCo2F8", "space_group": "P-3m1", "property": "band gap", "method": {"name": "HSE06, without phonons or spin–orbit coupling, but for the values that name the coupling", "program": "dft", "known_error": "In our tests on 44 magnetic insulators of 3d metals, HSE06 missed the measured gap, mostly an edge of absorption, by 0.7 eV on average, and was usually too wide."}, "notes": ["Excitations within a partly filled d shell can absorb light far below this gap.", "That is with the moments along c, and is only an estimate, since a magnet's band edges may be other states in the two methods.", "The remaining notes are on the crystal's structure and ground state.", "r²SCAN+U can choose the wrong magnetic order, or give one to a crystal that really has none."], "structure": {"cell": {"a": 6.461, "c": 8.469}, "sites": [["Cs", "1a", 0, 0, 0], ["Cs", "2d", "1/3", "2/3", 0.3538], ["Tl", "1b", 0, 0, 0.5], ["Co", "2d", "1/3", "2/3", 0.806], ["F", "2d", "1/3", "2/3", 0.0279], ["F", "6i", 0.1779, 0.8221, 0.7076]], "relaxed_in": "r²SCAN+U (U = 2.3 eV on Co)", "starting_structure": "a calculated one from the Alexandria database"}, "values": {"band_gap_eV": 5.09, "gap_type": "indirect, but nearly direct", "valence_top_at": "L", "conduction_bottom_at": "A", "least_direct_gap_eV": 5.11, "least_direct_gap_at": "A", "band_gap_with_spin_orbit_eV": 5.0, "sizes_of_the_largest_moments_within_atomic_spheres_μB": {"Co": 2.5}}, "ground_state": {"method": "r²SCAN+U", "program": "dft", "energy_above_hull_meV_per_atom": 86, "band_gap_eV": 4.15, "band_gap_with_spin_orbit_eV": 4.05, "magnetic_order": "antiferromagnetic"}, "notes_on_the_results": {"notes": ["The gap with spin–orbit coupling is HSE06's, less the 0.09 eV that the coupling takes from the gap in r²SCAN+U on this structure."]}, "run_times": {"this_property": ["HSE06 single point with band energies (14 atoms, 18 k-points, bands at 4 k-points, spin-polarised): 53 s on 16 vCPUs (Intel Xeon)."]}}